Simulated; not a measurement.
{"formula": "Mg2Si", "space_group": "Fm-3m", "property": "lattice thermal conductivity", "of": {"temperature_K": 300}, "method": {"name": "the phonons' Boltzmann equation with three-phonon, four-phonon and isotope scattering, and wave-like tunnelling between branches, on forces from r²SCAN", "program": "The DFT code, phono3py 4.13 and FourPhonon 1.3, with our own scripts for the force constants", "known_error": "In our test of r²SCAN near 300 K on 44 crystals that are bonded in three dimensions, it lay typically 13% above single crystals' measured values and 50% above polycrystals', and one in ten was off by a factor of 2."}, "notes": ["The conductivity is a mean over directions, for the perfect lattice as it is at 0 K, whether or not that survives to this temperature.", "The force constants were fitted to the forces in 70 randomly displaced supercells, with Born charges found by perturbation theory with r²SCAN.", "The strongest bonds set the cubic forces' share, which says little of a loosely held atom.", "The carriers' medians are weighted by the heat that each mode carries, and that of the free path needn't be the product of the other two. These medians follow whichever modes still carry the heat, so more scattering can raise them.", "Branches are counted from the lowest at each wavevector.", "The phonons' mesh has 4,913 wavevectors, and a listed mode's share of the heat is that of all its equivalent wavevectors together. The modes nearest Γ also stand for the longer waves that the mesh misses, so their shares, and those of the lowest frequencies, depend on the mesh.", "Tunnelling between branches is in the conductivity, and is left out of the shares of the heat and of the medians. Tunnelling isn't calculated again for any figure in grains, with one isotope or without four-phonon scattering.", "The grains' walls are taken to scatter every phonon.", "Wavevectors q are in the reciprocal axes of the conventional cell."], "caution": "The crystal's structure or ground state is in some doubt; see the notes after the results.", "values": {"conductivity_W_per_m_K": 12, "isotopically_pure_conductivity_W_per_m_K": 14, "conductivity_in_100_nm_grains_W_per_m_K": 8.5, "lattice_thermal_diffusivity_mm2_per_s": 7.1, "isochoric_heat_capacity_MJ_per_m3_K": 1.75, "heat_carriers": {"median_free_path_nm": 27, "median_speed_km_per_s": 4.3, "median_lifetime_ps": 5.4, "percent_of_heat_capacity_that_carries_half_the_heat": 2.8}, "frequency_below_which_heat_is_carried_cm-1": {"50%": 130, "90%": 237}, "percent_of_heat_by_frequency_cm-1": {"0 to 50": 20, "50 to 100": 19, "100 to 150": 18, "150 to 200": 17, "200 to 250": 19, "250 to 300": 5, "over 300": 1}, "percent_of_heat_by_branch": {"1": 17, "2": 25, "3": 34, "4": 8, "5": 6, "6": 9, "7 to 9": 1}, "modes_that_carry_the_most_heat": [{"branch": 3, "at": "q = (1/17, 1/17, 1/17)", "equivalent_wavevectors": 8, "frequency_cm-1": 41, "speed_km_per_s": 7.7, "lifetime_ps": 38, "percent_of_heat": 3.5}, {"branch": 3, "at": "q = (2/17, 0, 0)", "equivalent_wavevectors": 6, "frequency_cm-1": 49, "speed_km_per_s": 7.8, "lifetime_ps": 52, "percent_of_heat": 3.5}, {"branch": 2, "at": "q = (1/17, 1/17, 1/17)", "equivalent_wavevectors": 8, "frequency_cm-1": 27, "speed_km_per_s": 4.8, "lifetime_ps": 93, "percent_of_heat": 3.4}, {"branch": 1, "at": "q = (1/17, 1/17, 1/17)", "equivalent_wavevectors": 8, "frequency_cm-1": 27, "speed_km_per_s": 4.8, "lifetime_ps": 93, "percent_of_heat": 3.4}, {"branch": 3, "at": "q = (3/17, 1/17, 1/17)", "equivalent_wavevectors": 24, "frequency_cm-1": 79, "speed_km_per_s": 7.5, "lifetime_ps": 14, "percent_of_heat": 2.7}, {"branch": 2, "at": "q = (2/17, 2/17, 0)", "equivalent_wavevectors": 12, "frequency_cm-1": 44, "speed_km_per_s": 4.9, "lifetime_ps": 51, "percent_of_heat": 2.2}, {"branch": 3, "at": "q = (2/17, 2/17, 0)", "equivalent_wavevectors": 12, "frequency_cm-1": 67, "speed_km_per_s": 7.4, "lifetime_ps": 18, "percent_of_heat": 1.8}, {"branch": 2, "at": "q = (3/17, 1/17, 1/17)", "equivalent_wavevectors": 24, "frequency_cm-1": 50, "speed_km_per_s": 4.8, "lifetime_ps": 21, "percent_of_heat": 1.6}], "heat_capacity_weighted_anharmonic_linewidth_percent_of_frequency": 1.4, "cubic_forces_at_classical_thermal_displacements_percent_of_harmonic": 20, "four_phonon_percent_of_heat_carrying_phonons_scattering": 9, "tunnelling_percent_of_conductivity": 1}, "measured": ["The measured thermal conductivity of the lattice is 7.9 W/(m K), at 300 K (quoted by Zaitsev et al., Thermoelectrics for Power Generation - A Look at Trends in the Technology, 2016).", "Defects scatter too, so a real sample's value tends to lie below a perfect crystal's.", "Measured: thermal conductivity 7.9 W/(m K) (antifluorite, lattice part).", "Measured: thermal conductivity 7.9 W/(m K) (298 K, lattice part).", "Measured: thermal conductivity 7.78 W/(m K) (300 K)."], "structure": {"cell": {"a": 6.338}, "sites": [["Mg", "8c", 0.25, 0.25, 0.25], ["Si", "4a", 0, 0, 0]], "relaxed_in": "r²SCAN", "starting_structure": "a measured one from the Crystallography Open Database"}, "ground_state": {"method": "r²SCAN", "program": "dft", "energy_above_hull_meV_per_atom": 0, "magnetic_order": "none"}, "notes_on_the_results": {"notes": ["The conductivity would be 10% higher without four-phonon scattering, and 1% lower in the relaxation-time approximation.", "Our own correction for the longest sound waves, which phono3py's mesh samples poorly, gives 8% of the conductivity.", "A separate calculation of its harmonic spectrum, by frozen waves, found no imaginary mode at its own wavevectors.", "The remaining notes are on the crystal's structure and ground state.", "In r²SCAN, a gap as narrow as this crystal's is often half the real one, or less."]}, "run_times": {"this_property": ["Drawing of randomly displaced supercells: 1 s on 4 vCPUs (Intel Xeon).", "r²SCAN single point, 64 runs: from 6 s (18 atoms, 18 k-points) to 27 s (27 atoms, 18 k-points) on 4 vCPUs, summing to 18 min.", "r²SCAN single point, 10 runs: from 5 s (24 atoms, 24 k-points) to 22 s (30 atoms, 30 k-points) on 16 vCPUs, summing to 96 s.", "r²SCAN DFPT permittivity and Born charges with their ground state (3 atoms, 6×6×6 k-mesh, 8×8×8 k-mesh for the field's response in a reduced basis): 19 s on 4 vCPUs (Intel Xeon).", "phono3py and FourPhonon, phonon Boltzmann transport with three-phonon scattering and randomly sampled four-phonon processes, after a fit of force constants to given forces (3 atoms, 4,913 three-phonon q-points): 1.7 min on 16 vCPUs (AMD EPYC).", "Together these used 2.1 vCPU-hours."]}}